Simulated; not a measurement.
{"formula": "Mn2FeC", "space_group": "P2_1/c", "property": "magnetic ground state among collinear orders", "method": {"name": "r²SCAN", "program": "dft", "known_error": "On metals of V to Ni other than oxides and halides in our tests, it told rightly whether a magnet has a net moment or is an antiferromagnet in 82 of 96, made strong magnets' net moments 14% too large on average, and gave moments to 13 of 22 that have no magnetic order. Its competing phases and elements may have used any of our builds. Put on one zero, their energies agreed within 0.13 meV per atom in nine of ten, but about one magnetic run in fifty ended in another state."}, "notes": ["The moments are spins alone, and a site's is that within a sphere whose radius is about 0.4 of its atom's shortest bond.", "A label such as Mn2 counts that element's sites, in the structure's order.", "The polarisation is averaged over about 0.1 eV.", "Moments that are too large can reverse the polarisation's sign, as they do in iron.", "r²SCAN puts the magnetic metals Cr, Fe and Co too low in energy beside many of their compounds, so one that has been made can seem unstable, most of all where that element is among its competing phases.", "In our tests r²SCAN made most magnetic metals' net moments too large, a few by over half. A weak moment can be several times too large, and even a large one may not be real."], "caution": "Some of these results are doubtful; see the notes after them.", "values": {"magnetic_order": "ferrimagnetic", "kind_of_order_is_decided_in_this_method": true, "net_moment_μB_per_formula_unit": 2.03, "magnetisation_T": 0.57, "site_moments_μB": {"Mn2": -2.68, "Mn1": 2.83, "Fe": 1.99}, "spin_polarisation_at_fermi_level_percent": 3, "list_of_orders": [{"order": "the ground state's order (spins opposed in all of the Mn–Mn pairs at 2.52 Å, all at 2.60 Å, half of the Fe–Mn pairs at 2.60 Å, none of the Mn–Mn pairs at 2.61 Å and none of the Fe–Fe pairs at 2.66 Å)", "energy_meV_per_magnetic_atom": -76}, {"order": "spins opposed in all of the Mn–Mn pairs at 2.52 Å, all at 2.60 Å, half of the Fe–Mn pairs at 2.60 Å, none of the Mn–Mn pairs at 2.61 Å and all of the Fe–Fe pairs at 2.66 Å", "energy_meV_per_magnetic_atom": -47}, {"order": "parallel spins (2.4 μB on Fe)", "energy_meV_per_magnetic_atom": 0}, {"order": "Fe opposed to Mn (spins opposed in none of the Mn–Mn pairs at 2.52 Å, none at 2.60 Å, all of the Fe–Mn pairs at 2.60 Å, none of the Mn–Mn pairs at 2.61 Å and none of the Fe–Fe pairs at 2.66 Å)", "energy_meV_per_magnetic_atom": 51}]}, "structure": {"cell": {"a": 4.642, "b": 5.137, "c": 8.28, "beta": 123.3}, "sites": [["Mn", "4e", 0.1124, 0.1917, 0.4435], ["Mn", "4e", 0.2535, 0.6733, 0.4207], ["Fe", "4e", 0.431, 0.0465, 0.2541], ["C", "4e", 0.1845, 0.1261, 0.7336]], "relaxed_in": "r²SCAN", "starting_structure": "a calculated one from the Open Quantum Materials Database"}, "ground_state": {"method": "r²SCAN", "program": "dft", "energy_above_hull_meV_per_atom": 121}, "notes_on_the_results": {"notes": ["By their coarse meshes of k-points, the list's energies can be several meV off.", "The crystal's relaxation began in space group Pnma with 16 atoms in the primitive cell, and didn't keep that symmetry.", "Spins are opposed in all of the Mn1–Mn2 pairs at 2.52 Å and in none of the Fe–Mn1 pairs at 2.54 Å.", "This is the lowest state found from 21 collinear starts. The list's distances and energies, per Mn or Fe atom, are from rougher runs with fewer k-points, on one structure close to the final one. With the two compared states relaxed and with the full k-points, this state lies 66 meV per Mn or Fe atom below parallel spins. The list leaves out further states, from +16.1 up.", "By our own fit to the orders' energies, the couplings compete. So a non-collinear order, which this search leaves out, may be lower."]}}